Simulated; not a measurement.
{"formula": "K2SeS2O6", "space_group": "P2_1/c", "property": "refractive index and optical absorption", "method": {"name": "r²SCAN by independent particles, moved to HSE06's gap, without excitons, local fields, phonons or spin–orbit coupling", "program": "dft", "known_error": "In our tests on 54 crystals with direct gaps over 1.2 eV, it missed the refractive index measured below the gap by 3% on average, while Abbe numbers were about a quarter too high, and absorption near the edge was often only half the measured."}, "notes": ["Local fields, which are strong in a molecule or a molecular ion, would lower the index most along its bonds, and can halve the birefringence.", "Coordinates of k are in the reciprocal axes of the conventional cell.", "The remaining notes are on the crystal's structure and ground state.", "The gap in r²SCAN is typically 20 to 30% too narrow, by our tests."], "values": {"refractive_index_at_long_wavelengths": 1.68, "electronic_permittivity": 2.82, "refractive_index_at_589_nm": 1.71, "refractive_index_at_589_nm_by_polarisation": {"along b": 1.64, "at 8° from a": 1.71, "nearly perpendicular to the ab plane": 1.79}, "birefringence_at_long_wavelengths": 0.133, "birefringence_at_589_nm": 0.152, "abbe_number": 31, "onset_of_direct_absorption_at_1_per_μm_eV": 4.44, "onset_above_band_gap_eV": 0.03, "onset_of_direct_absorption_at_10_per_μm_eV": 5.79, "direct_absorption_at_589_nm_per_μm": 0, "efficiency_of_an_ideal_solar_cell_0.5_μm_thick_by_direct_absorption_percent": 0.0}, "structure": {"cell": {"a": 9.602, "b": 5.985, "c": 15.143, "beta": 110.14}, "sites": [["K", "4e", 0.0522, 0.2201, 0.1846], ["K", "4e", 0.2765, 0.2286, 0.9699], ["Se", "4e", 0.3686, 0.6686, 0.6991], ["S", "4e", 0.1523, 0.7104, 0.0893], ["S", "4e", 0.3061, 0.7413, 0.8286], ["O", "4e", 0.0345, 0.7293, 0.6254], ["O", "4e", 0.1521, 0.6638, 0.5069], ["O", "4e", 0.1663, 0.0302, 0.58], ["O", "4e", 0.2093, 0.5563, 0.8337], ["O", "4e", 0.2286, 0.5439, 0.3128], ["O", "4e", 0.4478, 0.7429, 0.9051]], "relaxed_in": "r²SCAN", "starting_structure": "a measured one from the Crystallography Open Database"}, "ground_state": {"method": "r²SCAN", "program": "dft", "energy_above_hull_meV_per_atom": 57, "magnetic_order": "none"}, "notes_on_the_results": {"notes": ["Every transition is moved up by 0.90 eV, which makes the least direct gap 4.41 eV, as in HSE06. That is also its band gap.", "The transition across r²SCAN's least direct gap, at the zone-boundary point k = (0.5, 0, 0), is weak: its Kane energy 2|p|²/m is 0.05 eV, as a mean over polarisations. That is summed over the 2 transitions within about 0.03 eV of the lowest. The first transition at that point whose mean Kane energy is 1 eV or more lies 1.39 eV higher.", "Some polarisation reaches 1 per μm at 4.41 eV, and at 5.65 eV all of them do, a spread of 1.24 eV. The first polarisation lies along b and the last at 17° from c, 90° apart.", "Up to 11 eV, the mean ε₂, smoothed by 0.1 eV, has 5 peaks, of which the lowest in energy and the most prominent are 0.48 at 5.0 eV, 4.1 at 6.2 eV, 5.6 at 6.9 eV and 1.8 at 8.2 eV.", "The onsets share the error of HSE06's gap. In our tests on crystals other than halides to which it gave 4 to 6 eV, HSE06 missed 14 measured band gaps by 0.4 eV on average, nearly always too narrow, and 28 edges of absorption by as much, either way."]}, "run_times": {"this_property": ["HSE06 single point with band energies (44 atoms, 8 k-points, bands at 4 k-points): 33 s on 32 vCPUs (AMD EPYC).", "r²SCAN single point with independent-particle optics (44 atoms, 24 k-points, 12-point k-mesh for the optics, 324 bands, k·p interpolation between the k-points): 57 s on 16 vCPUs (AMD EPYC).", "r²SCAN single point with independent-particle optics (44 atoms, 24 k-points, 1 k-point for the optics, 86 empty bands): 31 s on 16 vCPUs (AMD EPYC).", "Together these used 41 vCPU-minutes."]}}